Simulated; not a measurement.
{"material": "amorphous Si₈₇Ca₁₃ oxynitride with 43% N", "nominal_atomic_percent": {"Ca": 5.12, "N": 26.06, "O": 34.55, "Si": 34.26}, "how_its_cells_were_made": "The learned potential PET-MAD-S 1.6 cooled 6 melts of about 100 atoms (starting temperature 3800 to 4100 K) at 84 to 89 K/ps, with its pressure corrected to DFT's, to 45% of their starting temperature, and then to 300 K in a few ps. VASP, in r²SCAN+rVV10 without spin, then relaxed each glass's atoms and volume at 0 K. Springs kept the hot anions from pairing. So fast a quench leaves more disorder than a real glass has, and the composition may really crystallise or unmix.", "cell": "Number 6 of 6. One cell's values scatter about the glass's.", "atoms_in_the_cell": {"Ca": 6, "N": 26, "O": 35, "Si": 34}, "structure": {"method": "A learned potential's quench, last relaxed in r²SCAN+rVV10 by our DFT code.", "cubic_cell_side_angstrom": 10.712, "positions_angstrom": {"Ca": [[3.49, 7.38, 0.07], [7.86, 2.79, 4.5], [9.74, 1.0, 7.76], [4.31, 3.45, 4.06], [5.0, 7.36, 7.53], [9.88, 4.81, 7.39]], "N": [[5.29, 0.13, 10.03], [2.44, 4.07, 5.38], [2.46, 7.77, 2.68], [7.4, 5.06, 0.65], [7.41, 7.06, 2.94], [1.42, 1.51, 4.54], [1.04, 5.2, 8.72], [0.57, 2.85, 7.15], [1.76, 3.12, 2.22], [7.68, 4.63, 6.4], [9.87, 9.49, 6.67], [10.5, 3.35, 4.34], [5.97, 4.23, 8.7], [0.79, 5.63, 3.26], [1.4, 2.78, 9.86], [10.16, 1.32, 2.21], [2.65, 1.29, 0.63], [10.43, 0.65, 10.11], [2.11, 5.02, 0.66], [2.48, 0.03, 9.19], [0.55, 7.72, 7.52], [6.84, 9.2, 8.25], [3.25, 3.77, 8.01], [2.03, 9.93, 6.32], [3.73, 1.34, 5.89], [3.47, 10.39, 3.58]], "O": [[3.38, 5.21, 2.95], [10.18, 5.55, 0.38], [7.09, 9.03, 0.26], [8.95, 9.63, 2.14], [8.85, 4.72, 2.74], [5.9, 9.14, 4.01], [1.36, 7.19, 10.0], [10.38, 10.28, 4.25], [9.33, 3.01, 0.39], [8.51, 0.85, 5.63], [6.82, 6.83, 9.36], [5.82, 0.06, 1.97], [5.88, 0.97, 4.44], [4.7, 6.95, 4.27], [4.16, 5.94, 9.33], [8.55, 4.71, 9.26], [4.44, 9.82, 7.54], [8.74, 6.94, 7.18], [4.89, 7.03, 1.69], [10.16, 7.65, 2.78], [5.91, 2.92, 5.95], [7.86, 0.87, 0.46], [3.44, 9.55, 0.91], [2.93, 8.2, 8.44], [8.38, 8.86, 4.52], [0.89, 7.93, 4.87], [2.74, 6.31, 7.0], [1.07, 9.88, 2.16], [6.13, 0.94, 7.38], [9.43, 5.9, 4.99], [4.89, 5.13, 6.39], [6.36, 4.43, 3.27], [4.03, 3.46, 10.63], [6.78, 7.1, 5.56], [9.11, 8.29, 9.3]], "Si": [[9.46, 1.4, 0.56], [0.61, 2.24, 3.17], [3.25, 4.8, 6.62], [8.68, 8.24, 3.01], [6.57, 10.57, 0.53], [6.16, 4.21, 6.96], [7.31, 5.36, 2.37], [1.58, 3.55, 8.38], [6.19, 7.57, 4.09], [10.07, 4.92, 3.81], [5.74, 10.41, 8.36], [10.32, 10.4, 2.64], [2.48, 3.07, 0.5], [3.62, 0.15, 10.56], [0.75, 8.8, 6.21], [3.89, 6.76, 2.87], [1.18, 2.97, 5.53], [2.63, 9.49, 2.35], [0.92, 7.31, 3.39], [0.93, 5.66, 10.38], [5.22, 10.5, 3.47], [4.29, 4.33, 9.27], [8.06, 6.17, 5.9], [5.33, 1.37, 6.02], [7.47, 8.37, 9.52], [2.66, 0.41, 5.07], [9.64, 8.16, 7.78], [1.36, 1.07, 10.09], [1.92, 4.8, 2.32], [9.1, 10.13, 5.27], [1.79, 6.86, 8.31], [7.0, 5.24, 9.67], [8.97, 4.53, 0.16], [2.84, 9.75, 7.86]]}}, "density": {"method": "The volume that VASP's r²SCAN+rVV10 gave after the learned potential's quench.", "known_error": "It was 4% from the measured density (root mean square) in 45 oxide glasses and dense films.", "g_per_cm3": 2.86}, "thermal_conductivity": {"method": "Calculated by the harmonic theory of Allen and Feldman, in r²SCAN+rVV10 without spin, by our plane-wave PAW DFT code. That relaxed the cell's atoms again at its volume, to 0.003 eV/Å, and found its force constants by perturbation theory, at 500 eV and Γ. They were interpolated to 4×4×4 wavevectors, with the long-ranged forces of the Born charges. A mode's diffusivity sums its couplings to the others by the heat flux, and we gave that sum's delta function a Gaussian's standard deviation of 1.6 meV, which is four spacings of the lower half of the modes. The modes have Bose–Einstein statistics, and the structure is frozen at every temperature. Anharmonicity, the long free paths of sound waves, any electrons' heat and a film's interfaces are left out.", "known_error": "It usually reads low, and it failed its check on films. For about 55 bulk oxide glasses at room temperature, it gave a median 0.8 of the measured value, and 0.65 to 1.1 for eight in ten. About a quarter of those were measured as diffusivities, which we multiplied by our own heat capacities. For 19 oxide and nitride films the median was 0.8 too, but that range was 0.5 to 1.6, and it predicted the changes between one laboratory's films no better than assuming none. In–Zn and In–Ga–Zn oxides read 0.45 to 0.75, and no oxide of Hf or Zr could be checked. Other temperatures are nearly unchecked, and the cold values can be much lower still, as Si₃N₄'s was at 100 K.", "at_300_k_w_per_m_k": 1.08, "along_x_y_and_z_at_300_k_w_per_m_k": [1.12, 1.1, 1.01], "by_temperature_w_per_m_k": {"100 K": 0.454, "150 K": 0.686, "200 K": 0.856, "250 K": 0.982, "300 K": 1.08, "400 K": 1.2, "500 K": 1.28, "600 K": 1.33}}, "dielectric_response": {"method": "Perturbation theory in r²SCAN+rVV10 by our DFT code, on a shifted 2×2×2 mesh, with the ions' part from the harmonic modes at Γ. One soft mode can dominate that part in a cell.", "known_error": "These weren't themselves checked against measurements. In 356 oxide cells both constants were a median 2% above those of a method in VASP, whose static constant erred by about 25% against measured oxides. That one was 1.6 to 1.8 times too high for five of nine films with much La or Zr, and only 0.4 to 0.6 of the four highest measured constants, those of Nb₂O₅, SrTa₂O₆, LaLuO₃ and a bismuth borate.", "electronic_dielectric_constant": 3.15, "static_dielectric_constant": 8.14, "mean_born_charges_e": {"Ca": 2.44, "N": -2.22, "O": -1.89, "Si": 3.22}}, "run_times": ["r²SCAN+rVV10 relaxation, perturbation theory with a field and Allen–Feldman sums in our DFT code (101 atoms): 352 s on 16 vCPUs (AMD EPYC)."]}